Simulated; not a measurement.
{"material": "amorphous Si₄₅Al₃₂P₂₃ oxide", "nominal_atomic_percent": {"Al": 10.83, "O": 66.16, "P": 7.78, "Si": 15.23}, "how_its_cells_were_made": "The learned potential PET-MAD-S 1.6 cooled 6 melts of about 98 atoms (starting temperature 4000 to 4500 K) at 89 to 99 K/ps, with its pressure corrected to DFT's, to 45% of their starting temperature, and then to 300 K in a few ps. VASP, in r²SCAN+rVV10 without spin, then relaxed each glass's atoms and volume at 0 K. Springs kept the hot anions from pairing. So fast a quench leaves more disorder than a real glass has, and the composition may really crystallise or unmix.", "cells": 6, "density": {"method": "The volume that VASP's r²SCAN+rVV10 gave after the learned potential's quench.", "known_error": "It was 4% from the measured density (root mean square) in 45 oxide glasses and dense films.", "g_per_cm3": 2.43}, "thermal_conductivity": {"method": "Calculated by the harmonic theory of Allen and Feldman, in r²SCAN+rVV10 without spin, by our plane-wave PAW DFT code. That relaxed each cell's atoms again at its volume, to 0.003 eV/Å, and found its force constants by perturbation theory, at 500 eV and Γ. They were interpolated to 4×4×4 wavevectors, with the long-ranged forces of the Born charges. A mode's diffusivity sums its couplings to the others by the heat flux, and we gave that sum's delta function a Gaussian's standard deviation of 1.5 to 1.6 meV, which is four spacings of the lower half of the modes. The modes have Bose–Einstein statistics, and the structure is frozen at every temperature. Anharmonicity, the long free paths of sound waves, any electrons' heat and a film's interfaces are left out.", "known_error": "It usually reads low, and it failed its check on films. For about 55 bulk oxide glasses at room temperature, it gave a median 0.8 of the measured value, and 0.65 to 1.1 for eight in ten. About a quarter of those were measured as diffusivities, which we multiplied by our own heat capacities. For 19 oxide and nitride films the median was 0.8 too, but that range was 0.5 to 1.6, and it predicted the changes between one laboratory's films no better than assuming none. In–Zn and In–Ga–Zn oxides read 0.45 to 0.75, and no oxide of Hf or Zr could be checked. Other temperatures are nearly unchecked, and the cold values can be much lower still, as Si₃N₄'s was at 100 K.", "numerical_tests": "In tests on three to fourteen oxide cells each, other k-points, a higher cutoff or HSE06 moved the value at 300 K by under 2%. Twice the atoms moved Al₂O₃'s by 2%, and SiO₂'s by −1 ± 8%. VASP's force constants, with our own sum, agreed within 3% in two cells.", "at_300_k_w_per_m_k": 0.886, "its_standard_error_over_the_cells": 0.03, "by_cell_at_300_k_w_per_m_k": {"1": 0.852, "2": 0.835, "3": 0.956, "4": 0.919, "5": 0.988, "6": 0.764}, "thermal_diffusivity_at_300_k_mm2_per_s": 0.49, "by_temperature_w_per_m_k": {"100 K": 0.447, "150 K": 0.616, "200 K": 0.734, "250 K": 0.82, "300 K": 0.886, "400 K": 0.976, "500 K": 1.03, "600 K": 1.07}}, "minimum_thermal_conductivity": {"method": "Cahill and Pohl's formula, for comparison, with the speeds of sound from Voigt's averages of VASP's r²SCAN+rVV10 elastic constants. For those a learned potential proposed how the ions follow a strain.", "known_error": "For about 75 oxides and nitrides, the value at 300 K was a median 1.0 times the measured one, and 0.7 to 1.6 for eight in ten. Such cells' Young's moduli average about a fifth under the measured ones, so the speeds are probably a tenth low.", "longitudinal_and_transverse_speeds_km_per_s": [5.9, 3.45], "at_300_k_w_per_m_k": 1.1, "at_high_temperature_w_per_m_k": 1.2}, "thermodynamics": {"method": "Our harmonic sums over the same r²SCAN+rVV10 modes of our DFT code, at constant volume.", "known_error": "They weren't checked against measurements. They leave out anharmonicity, expansion, the glass transition and the configurational entropy.", "heat_capacity_j_per_g_k": {"100 K": 0.264, "150 K": 0.417, "200 K": 0.545, "250 K": 0.653, "300 K": 0.743, "400 K": 0.879, "500 K": 0.972, "600 K": 1.04}, "vibrational_entropy_at_300_k_j_per_k_and_mole_of_atoms": 14.3, "zero_point_energy_mev_per_atom": 102.0}, "vibrations": {"method": "Our sums over the same harmonic r²SCAN+rVV10 modes and Allen–Feldman diffusivities of our DFT code, with the cells pooled. A participation ratio is 1 where all atoms share a mode's energy equally.", "known_error": "They weren't checked against measurements. In four cells of various glasses, VASP's wavenumbers agreed within about 5 cm⁻¹ (root mean square). So small a cell describes the lowest band poorly, and overstates a localised mode's participation ratio.", "columns": ["per cent of the modes", "their mean diffusivity in mm²/s", "per cent of the conductivity at 300 K", "their mean participation ratio at Γ", "per cent of the infrared intensity at Γ, by the Born charges of every cell"], "by_wavenumber_per_cm": {"0 to 100": [5.9, 0.926, 18.4, 0.49, 0.1], "100 to 200": [11.8, 0.755, 28.9, 0.51, 0.4], "200 to 300": [12.3, 0.532, 19.8, 0.47, 1.6], "300 to 400": [12.5, 0.393, 13.3, 0.46, 5.3], "400 to 500": [11.5, 0.287, 7.8, 0.44, 10.5], "500 to 600": [6.9, 0.288, 3.9, 0.38, 5.0], "600 to 700": [6.7, 0.319, 3.4, 0.37, 5.4], "700 to 800": [7.7, 0.227, 2.3, 0.29, 6.0], "800 to 900": [3.5, 0.101, 0.4, 0.15, 4.4], "900 to 1000": [2.4, 0.06, 0.1, 0.07, 7.9], "1000 to 1100": [7.4, 0.169, 0.7, 0.17, 29.3], "1100 to 1200": [7.8, 0.238, 0.8, 0.22, 18.7], "1200 to 1300": [3.2, 0.253, 0.3, 0.12, 4.9], "1300 to 1400": [0.3, 0.022, 0.0, 0.04, 0.3]}}, "dielectric_response": {"method": "Perturbation theory in r²SCAN+rVV10 by our DFT code, on a shifted 2×2×2 mesh, with the ions' part from the harmonic modes at Γ. One soft mode can dominate that part in a cell, so these are medians over every cell.", "known_error": "These weren't themselves checked against measurements. In 356 oxide cells both constants were a median 2% above those of a method in VASP, whose static constant erred by about 25% against measured oxides. That one was 1.6 to 1.8 times too high for five of nine films with much La or Zr, and only 0.4 to 0.6 of the four highest measured constants, those of Nb₂O₅, SrTa₂O₆, LaLuO₃ and a bismuth borate.", "electronic_dielectric_constant": 2.23, "static_dielectric_constant": 4.36, "mean_born_charges_e": {"Al": 2.73, "O": -1.59, "P": 3.54, "Si": 3.19}}, "run_times": ["r²SCAN+rVV10 relaxation, perturbation theory with a field and Allen–Feldman sums in our DFT code, 6 runs (97 to 103 atoms): 345 to 500 s each on 16 vCPUs (AMD EPYC)."]}